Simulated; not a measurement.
{"material": "Rh(001) on ZrO₂(210) (polar orthorhombic hafnia structure)", "family": "metal films on oxides and halides", "design": {"metal": "Rh(001)", "substrate": "o-ZrO2(210)"}, "interface": "Rh(001) on ZrO₂(210) (polar orthorhombic hafnia structure)", "metal_structure": "fcc", "model": "A clean film on a clean face, at 0 K. It is strained to a common cell with at least six of its atoms to a layer, and never to a smaller one or a multiple of that, even where the two lattices match, so it usually meets the face at many different sites. The work of adhesion is the work to part them, or twice the metal's surface energy if that is less. The contact angle follows from it by the Young–Dupré equation.", "method": "r²SCAN+rVV10 with PAW at 450 eV, in the DFT code. The learned potential PET-MAD searched for the face's reconstruction and the film's placing, and DFT relaxed the lowest that it found, with the ceramic's lower half held and the film's outer layers rigid. There is no dipole correction. Each material's crystal and surface energy, and an insulator's band edges, were calculated once beforehand, and aren't among this design's timed runs.", "check_against_measurements": {"summary": "The work of adhesion was compared with published wetting, mostly read at second hand (Harding 1970, Ogino 1973, Li 1992, Gladkikh 2015, and others). Nearly all is of liquid drops, whose works were divided by 0.78, the median ratio of the liquids' measured tensions to the calculated surface energies. On 46 pairs, changes were 0.73 J/m² off, against 0.84 for predicting none, but changes of substrate alone were no better than predicting none, and Fe, Co and Ni on silica came out about 1 J/m² too low. So the least change is supported only for a change of metal. A single contact angle, fitted to all pairs, does better, at 0.60. Pairs that reacted in the laboratory were left out, though some are allowed here, such as Ti on MgO. The angle was not scored, and the height and the barrier are unchecked. Three pairs that were found later, on Y₂O₃ and BaTiO₃, were missed by 0.4 to 0.6 J/m², and leave those figures nearly as they are. Only 16 of the listed crystals were compared, so the rest are unchecked, as are films of Sb, Bi and compounds.", "properties": {"work of adhesion": {"bar": "missed, with an error in a change of 0.73 J/m² where at most 0.45 was allowed, and 73% of signs right where 80% were needed", "least_change_taken_as_resolved": "0.8 J/m²"}}, "failed": {"a work of adhesion's change between two substrates": "an error in a change of 0.68 J/m², against a bar of 0.45 and 0.60 for predicting no change"}}, "work_of_adhesion_J_per_m2": 1.73, "work_to_part_J_per_m2": 1.73, "work_to_part_before_sides_relax_J_per_m2": 2.37, "work_to_part_by_PET_MAD_J_per_m2": 1.13, "contact_angle_degrees": 116, "metal_surface_energy_J_per_m2": 3.08, "ceramic_surface_energy_mean_of_both_faces_J_per_m2": 1.75, "first_layer_above_highest_ceramic_atom_angstrom": 1.64, "first_layer_to_nearest_ceramic_atom": {"Rh–O": {"least_angstrom": 1.99, "mean_angstrom": 2.39}, "Rh–Zr": {"least_angstrom": 2.71, "mean_angstrom": 2.91}}, "in_the_top_angstrom_of_a_cell_of_the_bare_face": "4 O and 2 Zr", "area_angstrom2": 58.0, "film_principal_strains": [0.0652, -0.051], "angle_as_laid_between_film_shortest_in_plane_bond_and_face_shortest_repeat_degrees": 0.0, "k_mesh": [5, 2, 1], "electron_barrier_with_HSE06_edges_eV": 2.29, "ceramic_HSE06_gap_on_its_mesh_eV": 5.52, "barrier_range_over_the_middle_atoms_eV": 0.48, "barrier_definition": "The bulk's HSE06 conduction edge, lined up on the electrostatic potential at the slab's middle atoms, less the slab's r²SCAN+rVV10 Fermi level. The range is the span of those atoms' line-ups. That span is between single sites of a thin, relaxed slab, and isn't the mean's error. In 173 test designs the innermost atoms alone moved the mean by at most about 0.25 eV.", "bulk_HSE06_and_r2SCAN_edges_seconds_on_16_CPUs": 137, "crystals": ["ZrO₂ is indexed in Pca21, with a = 5.271 Å, b = 5.061 Å, c = 5.084 Å, as DFT relaxed it. It started from the Materials Project's entry mp-556605, which PET-MAD relaxed first."], "structure_relaxed_by_PET_MAD": {"cell_angstrom": [[0.0, 5.084, 0.0], [-11.413, 0.0, 0.0], [0.0, 0.0, 27.248]], "elements": ["O", "Zr", "Zr", "O", "O", "O", "O", "O", "O", "Zr", "Zr", "O", "O", "Zr", "Zr", "O", "O", "O", "O", "O", "O", "Zr", "Zr", "O", "O", "Zr", "Zr", "O", "O", "O", "O", "O", "O", "Zr", "Zr", "O", "O", "Zr", "Zr", "O", "O", "O", "O", "O", "O", "Zr", "Zr", "O", "Rh", "Rh", "Rh", "Rh", "Rh", "Rh", "Rh", "Rh", "Rh", "Rh", "Rh", "Rh", "Rh", "Rh", "Rh", "Rh", "Rh", "Rh", "Rh", "Rh", "Rh", "Rh", "Rh", "Rh", "Rh", "Rh", "Rh", "Rh", "Rh", "Rh", "Rh", "Rh"], "positions_angstrom": [[-1.14, 0.905, 5.537], [-11.19, 2.089, 6.309], [-5.427, 0.148, 6.143], [-6.975, 1.186, 5.5], [-3.834, 1.357, 6.306], [-3.708, 3.948, 6.546], [-9.582, 0.937, 6.485], [-9.53, 3.463, 6.622], [-6.193, 3.498, 6.89], [-7.883, 2.297, 6.917], [-2.206, 0.11, 7.046], [-0.918, 3.475, 7.254], [-5.745, 0.954, 7.963], [-4.341, 2.63, 7.973], [-9.827, 4.919, 8.22], [-0.275, 0.998, 8.043], [-8.247, 1.211, 8.626], [-8.144, 3.771, 8.846], [-2.832, 1.285, 8.72], [-2.765, 3.809, 9.026], [-10.61, 3.28, 9.332], [-1.084, 2.549, 9.271], [-6.64, 0.007, 9.559], [-5.507, 3.253, 9.575], [-10.063, 0.71, 10.3], [-8.911, 2.497, 10.36], [-3.002, 0.031, 10.608], [-4.898, 0.761, 10.595], [-1.316, 1.259, 10.874], [-1.25, 3.81, 11.194], [-7.356, 1.235, 11.102], [-7.303, 3.775, 11.323], [-3.78, 3.509, 11.844], [-5.623, 2.484, 11.649], [-11.097, -0.022, 11.887], [-9.955, 3.287, 11.942], [-3.078, 0.838, 12.642], [-1.866, 2.543, 12.761], [-7.492, 4.976, 12.98], [-9.337, 0.787, 12.967], [-5.85, 1.06, 13.277], [-5.884, 3.606, 13.436], [-0.399, 1.26, 13.311], [-0.343, 3.758, 13.801], [-8.447, 3.578, 14.169], [-10.129, 2.453, 13.889], [-4.282, 4.763, 13.758], [-3.056, 3.141, 14.292], [-14.573, 6.316, 16.151], [-11.535, 6.309, 16.133], [-8.808, 6.29, 16.213], [-17.462, 6.286, 16.076], [-14.449, 8.864, 16.174], [-11.775, 8.881, 15.945], [-8.634, 8.857, 16.132], [-17.238, 8.827, 16.111], [-15.935, 7.569, 18.002], [-12.963, 7.575, 17.977], [-10.208, 7.585, 17.965], [-7.368, 7.561, 18.01], [-15.904, 5.04, 17.966], [-13.094, 5.042, 17.977], [-10.218, 5.026, 17.972], [-7.276, 5.021, 18.005], [-14.476, 6.307, 19.854], [-11.623, 6.307, 19.854], [-8.77, 6.307, 19.854], [-17.329, 6.307, 19.854], [-14.476, 8.849, 19.854], [-11.623, 8.849, 19.854], [-8.77, 8.849, 19.854], [-17.329, 8.849, 19.854], [-15.903, 7.578, 21.748], [-13.05, 7.578, 21.748], [-10.196, 7.578, 21.748], [-7.343, 7.578, 21.748], [-15.903, 5.036, 21.748], [-13.05, 5.036, 21.748], [-10.196, 5.036, 21.748], [-7.343, 5.036, 21.748]]}, "structure_relaxed_by_DFT": {"cell_angstrom": [[0.0, 5.084, 0.0], [-11.413, 0.0, 0.0], [0.0, 0.0, 27.248]], "elements": ["O", "Zr", "Zr", "O", "O", "O", "O", "O", "O", "Zr", "Zr", "O", "O", "Zr", "Zr", "O", "O", "O", "O", "O", "O", "Zr", "Zr", "O", "O", "Zr", "Zr", "O", "O", "O", "O", "O", "O", "Zr", "Zr", "O", "O", "Zr", "Zr", "O", "O", "O", "O", "O", "O", "Zr", "Zr", "O", "Rh", "Rh", "Rh", "Rh", "Rh", "Rh", "Rh", "Rh", "Rh", "Rh", "Rh", "Rh", "Rh", "Rh", "Rh", "Rh", "Rh", "Rh", "Rh", "Rh", "Rh", "Rh", "Rh", "Rh", "Rh", "Rh", "Rh", "Rh", "Rh", "Rh", "Rh", "Rh"], "positions_angstrom": [[-1.14, 0.905, 5.537], [-11.19, 2.089, 6.309], [-5.427, 0.148, 6.143], [-6.975, 1.186, 5.5], [-3.834, 1.357, 6.306], [-3.708, 3.948, 6.546], [-9.582, 0.937, 6.485], [-9.53, 3.463, 6.622], [-6.193, 3.498, 6.89], [-7.883, 2.297, 6.917], [-2.206, 0.11, 7.046], [-0.918, 3.475, 7.254], [-5.745, 0.954, 7.963], [-4.341, 2.63, 7.973], [-9.827, 4.919, 8.22], [-0.275, 0.998, 8.043], [-8.247, 1.211, 8.626], [-8.144, 3.771, 8.846], [-2.832, 1.285, 8.72], [-2.765, 3.809, 9.026], [-10.61, 3.28, 9.332], [-1.084, 2.549, 9.271], [-6.64, 0.007, 9.559], [-5.507, 3.253, 9.575], [-10.075, 0.709, 10.264], [-8.917, 2.485, 10.364], [-3.005, 0.026, 10.606], [-4.9, 0.765, 10.597], [-1.313, 1.256, 10.869], [-1.264, 3.799, 11.158], [-7.344, 1.249, 11.101], [-7.282, 3.795, 11.336], [-3.784, 3.486, 11.845], [-5.624, 2.492, 11.667], [-11.106, -0.032, 11.871], [-9.984, 3.286, 11.886], [-3.05, 0.791, 12.608], [-1.869, 2.512, 12.73], [-7.494, 5.023, 12.985], [-9.343, 0.807, 12.872], [-5.799, 1.076, 13.288], [-5.898, 3.611, 13.51], [-0.406, 1.24, 13.319], [-0.363, 3.764, 13.71], [-8.477, 3.595, 14.039], [-10.135, 2.452, 13.851], [-4.249, 4.742, 13.762], [-3.119, 2.938, 14.311], [-14.571, 6.452, 15.901], [-11.616, 6.381, 15.952], [-8.804, 6.371, 16.08], [-17.401, 6.383, 15.857], [-14.455, 9.021, 16.052], [-11.742, 8.957, 15.855], [-8.716, 8.941, 15.998], [-17.418, 8.919, 15.889], [-15.982, 7.681, 17.809], [-12.982, 7.679, 17.826], [-10.256, 7.666, 17.789], [-7.367, 7.654, 17.841], [-15.945, 5.15, 17.775], [-13.119, 5.151, 17.826], [-10.265, 5.116, 17.812], [-7.258, 5.116, 17.823], [-14.5, 6.404, 19.689], [-11.647, 6.404, 19.689], [-8.794, 6.404, 19.689], [-17.354, 6.404, 19.689], [-14.5, 8.946, 19.689], [-11.647, 8.946, 19.689], [-8.794, 8.946, 19.689], [-17.354, 8.946, 19.689], [-15.927, 7.675, 21.584], [-13.074, 7.675, 21.584], [-10.221, 7.675, 21.584], [-7.367, 7.675, 21.584], [-15.927, 5.133, 21.584], [-13.074, 5.133, 21.584], [-10.221, 5.133, 21.584], [-7.367, 5.133, 21.584]]}, "run_times": ["search of a film's placings with PET-MAD (80 atoms): 65 s on 16 vCPUs (AMD EPYC).", "r²SCAN+rVV10 relaxation of a slab, 5 runs (32 to 80 atoms): 57 to 708 s each on 16 vCPUs (AMD EPYC, Intel Xeon).", "r²SCAN+rVV10 levels of a slab (80 atoms): 45 s on 16 vCPUs (Intel Xeon)."]}